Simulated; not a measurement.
{"formula": "La18Ni12O41", "space_group": "Cm", "property": "magnetic ground state among collinear orders", "method": {"name": "r²SCAN+U (U = 2.4 eV on Ni)", "program": "dft", "known_error": "On oxides and halides with a U in our tests, it told rightly whether a magnet has a net moment or is an antiferromagnet in 158 of 184, missed measured ordered moments by 0.3 μB on average, and gave an order to 10 of 11 that really have none. Its competing phases and elements may have used any of our builds. Put on one zero, their energies agreed within 0.13 meV per atom in nine of ten, but about one magnetic run in fifty ended in another state."}, "notes": ["The moments are spins alone, and a site's is that within a sphere whose radius is about 0.4 of its atom's shortest bond.", "A label such as Ni1 counts that element's sites, in the structure's order.", "In our tests on oxides of divalent Mn or Ni, the gap in r²SCAN with a U was mostly too narrow, by up to 1.8 eV."], "caution": "Some of these results are doubtful; see the notes after them.", "values": {"magnetic_order": "antiferromagnetic", "kind_of_order_is_decided_in_this_method": true, "net_moment_μB_per_formula_unit": 0.0, "site_moments_μB": {"Ni1": [1.55, -1.55], "Ni2": [1.62, -1.62], "Ni3": [1.17, -1.17], "Ni4": [1.56, -1.56], "Ni5": [1.22, -1.22], "Ni6": [1.54, -1.54], "O6": [0.03, -0.03], "O7": [0.04, -0.04], "O12": [0.04, -0.04], "O13": [0.11, -0.11], "O14": [0.03, -0.03], "O19": [0.06, -0.06]}, "list_of_orders": [{"order": "spins opposed in all of the Ni4–Ni4 pairs at 3.86 Å, none of the Ni2–Ni6 pairs at 3.87 Å, none of the Ni4–Ni5 pairs at 3.87 Å, none of the Ni1–Ni2 pairs at 3.88 Å and all of the Ni2–Ni3 pairs at 6.63 Å", "energy_meV_per_magnetic_atom": -2.5}, {"order": "spins opposed in all of the Ni4–Ni4 pairs at 3.86 Å, none of the Ni2–Ni6 pairs at 3.87 Å, none of the Ni4–Ni5 pairs at 3.87 Å, none of the Ni1–Ni2 pairs at 3.88 Å and none of the Ni2–Ni3 pairs at 6.63 Å", "energy_meV_per_magnetic_atom": -2.5}, {"order": "parallel spins", "energy_meV_per_magnetic_atom": 0}, {"order": "the ground state's order (spins opposed in all of the Ni4–Ni4 pairs at 3.86 Å, all of the Ni2–Ni6 pairs at 3.87 Å, none of the Ni4–Ni5 pairs at 3.87 Å, all of the Ni1–Ni2 pairs at 3.88 Å and all of the Ni2–Ni3 pairs at 6.63 Å)", "energy_meV_per_magnetic_atom": 3.7}, {"order": "spins opposed in all of the Ni4–Ni4 pairs at 3.86 Å, all of the Ni2–Ni6 pairs at 3.87 Å, all of the Ni4–Ni5 pairs at 3.87 Å, all of the Ni1–Ni2 pairs at 3.88 Å and all of the Ni2–Ni3 pairs at 6.63 Å", "energy_meV_per_magnetic_atom": 122}]}, "structure": {"cell": {"a": 12.251, "b": 20.185, "c": 7.794, "beta": 107.66}, "sites": [["La", "2a", 0, 0, 0], ["La", "2a", -0.0031, 0, 0.5209], ["La", "2a", 0.3194, 0, 0.1727], ["La", "2a", 0.318, 0, 0.6722], ["La", "2a", 0.6412, 0, 0.3472], ["La", "2a", 0.6442, 0, 0.8261], ["La", "4b", 0.1455, 0.3193, 0.3294], ["La", "4b", 0.1494, 0.319, 0.8408], ["La", "4b", 0.3108, 0.1802, 0.6582], ["La", "4b", 0.3203, 0.1796, 0.1773], ["La", "4b", 0.4781, 0.3222, -0.0086], ["La", "4b", 0.4856, 0.3227, 0.5083], ["Ni", "4b", 0.1486, 0.0966, 0.3328], ["Ni", "4b", 0.1528, 0.0988, 0.8383], ["Ni", "4b", 0.3137, 0.4, 0.1667], ["Ni", "4b", 0.3125, 0.4046, 0.6674], ["Ni", "4b", 0.4834, 0.0995, 0.5035], ["Ni", "4b", 0.4842, 0.0978, 0.001], ["O", "2a", 0.1472, 0, 0.2785], ["O", "2a", 0.1742, 0, 0.8906], ["O", "2a", 0.4554, 0, 0.9659], ["O", "2a", 0.5027, 0, 0.5323], ["O", "2a", 0.7754, 0, 0.6378], ["O", "4b", 0.0101, 0.2941, 0.0319], ["O", "4b", 0.1297, 0.2054, 0.7909], ["O", "4b", 0.1465, 0.1157, 0.0859], ["O", "4b", 0.1443, 0.3877, 0.5832], ["O", "4b", 0.1527, 0.0819, 0.5848], ["O", "4b", 0.1551, 0.418, 0.0879], ["O", "4b", 0.154, 0.2038, 0.3754], ["O", "4b", 0.3035, 0.2982, 0.1445], ["O", "4b", 0.321, 0.0917, 0.4204], ["O", "4b", 0.3116, 0.4046, 0.4063], ["O", "4b", 0.3167, 0.4141, 0.9296], ["O", "4b", 0.3203, 0.1154, 0.9209], ["O", "4b", 0.3329, 0.2984, 0.6928], ["O", "4b", 0.4626, 0.2084, 0.4705], ["O", "4b", 0.4745, 0.4072, 0.2505], ["O", "4b", 0.4847, 0.0923, 0.2583], ["O", "4b", 0.4808, 0.4155, 0.7484], ["O", "4b", 0.4836, 0.1069, 0.7469]], "relaxed_in": "r²SCAN+U (U = 2.4 eV on Ni)", "starting_structure": "a calculated one from the Materials Project"}, "ground_state": {"method": "r²SCAN+U", "program": "dft", "energy_above_hull_meV_per_atom": 17}, "notes_on_the_results": {"notes": ["By their coarse meshes of k-points, the list's energies can be several meV off.", "Spins are opposed in all of the Ni4–Ni4 pairs at 3.85 Å and in all of the Ni2–Ni6 pairs at 3.87 Å. The pairs that O bridges at over 140° are Ni–O–Ni at 3.85 Å (154 to 162°), 1/5 opposed; Ni–O–Ni at 3.90 Å (156 to 177°), 37% opposed; and Ni–O–Ni at 3.95 to 4.02 Å (157 to 165°), all opposed.", "This is the lowest state found from 49 collinear starts. The list's distances and energies, per Ni, are from rougher runs with fewer k-points, on the structure relaxed from parallel spins. With the two compared states relaxed and with the full k-points, this state lies 18.5 meV per Ni below parallel spins. The order that is lowest in the list ends 10.4 meV per Ni above this one. The list leaves out further states, from +16.4 up. In the list, the states at −2.5, 0 and +122 are metals.", "This order ends lower than in the list, after a relaxation that shifts atoms by up to 0.09 Å.", "The electrons with a U may settle in several states, and this is the lowest that a search found in this cell."]}}